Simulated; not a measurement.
{"formula": "C8H13Br2NO4", "space_group": "P2_1", "property": "spin–orbit splittings at the band edges", "method": {"name": "r²SCAN with spin–orbit coupling", "program": "dft", "known_error": "In our tests on 11 semiconductors with no atom heavier than tellurium, r²SCAN's split-off energies were typically 5% under the measured ones (in Carrier and Wei, arXiv:cond-mat/0403409), while its gaps are usually too narrow, and its spin splittings have had only one test against measurement (Sakano et al., arXiv:1205.3005)."}, "notes": ["The bands, and so the gap, were made self-consistent with spin–orbit coupling, with no atom moved.", "Coordinates of k are in the reciprocal axes of the conventional cell.", "The remaining notes are on the crystal's structure and ground state.", "In a crystal of molecules, the gap in r²SCAN+rVV10 was typically 35 to 45% narrower than by G₀W₀ in our tests."], "values": {"r²SCAN_gap_without_the_coupling_eV": 3.4, "r²SCAN_gap_with_the_coupling_eV": 3.35, "valence_top_at": "near k = (0.42, 0, 0.17)", "conduction_bottom_at": "zone-boundary point k = (0.5, 0, −0.5)", "valence_spin_splitting_meV": 15, "valence_spin_splitting_coefficient_α_eV_Å": 0.07, "conduction_spin_splitting_meV": 0, "conduction_spin_splitting_coefficient_α_eV_Å": "under 0.05"}, "structure": {"cell": {"a": 6.125, "b": 9.231, "c": 9.805, "beta": 90.57}, "sites": [["C", "2a", 0.1283, 0.0072, 0.1944], ["C", "2a", 0.1465, 0.8585, 0.1304], ["C", "2a", 0.2084, 0.5, 0.3919], ["C", "2a", 0.2351, 0.6521, 0.4473], ["C", "2a", 0.2462, 0.7454, 0.2258], ["C", "2a", 0.2532, 0.8599, 0.9923], ["C", "2a", 0.305, 0.4955, 0.2495], ["C", "2a", 0.3072, 0.3865, 0.4859], ["H", "2a", 0.0524, 1.0047, 0.2939], ["H", "2a", 0.0475, 0.0826, 0.1253], ["H", "2a", 0.1516, 0.6673, 0.5435], ["H", "2a", 0.1726, 0.9387, 0.9262], ["H", "2a", 0.2366, 0.3919, 0.5876], ["H", "2a", 0.2462, 0.7535, 0.945], ["H", "2a", 0.2689, 0.394, 0.1977], ["H", "2a", 0.2796, 0.2786, 0.4444], ["H", "2a", 0.4106, 0.6694, 0.4637], ["H", "2a", 0.4245, 0.8912, 1.0042], ["H", "2a", 0.4231, 0.7673, 0.2368], ["H", "2a", 0.4824, 0.4069, 0.4942], ["H", "2a", 0.4829, 0.5074, 0.2608], ["O", "2a", 0.089, 0.8618, 0.6913], ["O", "2a", 0.1485, 0.7564, 0.3545], ["O", "2a", 0.1655, 0.0361, 0.5532], ["O", "2a", 0.2159, 0.6081, 0.1671], ["N", "2a", 0.037, 0.9645, 0.6195], ["Br", "2a", 0.1668, 0.3019, 0.8993], ["Br", "2a", 0.4204, 0.0919, 0.2272]], "relaxed_in": "r²SCAN+rVV10", "starting_structure": "a measured one from the Crystallography Open Database"}, "ground_state": {"method": "r²SCAN+rVV10", "program": "dft", "energy_above_hull_meV_per_atom": 364, "magnetic_order": "none"}, "notes_on_the_results": {"notes": ["Without the coupling, neither edge is a threefold level that lies clear of the other bands, so no split-off energy is given.", "Spins at the valence edge: the band's two branches lie 15 meV apart. The edge lies 0.136 Å⁻¹ from the zone-boundary point k = (0.5, 0, 0), where time reversal makes them meet, and 3.9 meV higher than the band there. Near that point they part by 2αk, with a linear coefficient α of 0.07 eV Å along [1 0 0] and under 0.05 across it. The spins point towards the point or away from it, in a radial pattern, one way where k lies along [1 0 3] and the other way where it lies across that. Their component along any one axis makes up at most 74% of their squared length, with each direction of k weighted by its splitting squared. But the spin–orbit field that splits the branches keeps less to one axis than the spins do, since they follow it more fully along some axes than along others. The field's share, which is the largest α² over the sum of α² along α's three principal axes, is 65%, and counts as the overall share. Rashba's pattern makes up 0% of the spins' squared length, with the same weights.", "Spins at the conduction edge: the band's two branches lie within 1 meV of each other. Near the zone-boundary point k = (0.5, 0, −0.5) they have no splitting that is linear in k, or one with a coefficient under 0.05 eV Å.", "The remaining notes are on the crystal's structure and ground state.", "Its volume ends 7% smaller than in the measured structure from which it began. The calculation leaves out thermal and zero-point expansion."]}, "run_times": {"this_property": ["r²SCAN single point, 2 runs (56 atoms): 7 s (16 k-points) and 24 s (72 k-points) on 16 vCPUs (AMD EPYC).", "r²SCAN single point with band energies, 3 runs (56 atoms, 16 k-points): from 19 s (bands at 19 k-points) to 32 s (bands at 69 k-points) on 16 vCPUs (AMD EPYC), summing to 77 s.", "r²SCAN+SOC single point with band energies (56 atoms, 16 k-points, with a search for the band edges over many further k-points): 2.0 min on 16 vCPUs (AMD EPYC).", "Together these used 62 vCPU-minutes."]}}